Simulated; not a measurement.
{"formula": "K2SrU2O7", "space_group": "I4/mmm", "property": "altermagnetism and spin splitting", "method": {"name": "r²SCAN+U (U = 1 eV on uranium)", "program": "dft", "known_error": "Its classing of a given order agreed with a second analysis for all 137 antiferromagnets in our tests, so it is as sure as the calculated order and structure."}, "notes": ["The values leave out spin–orbit coupling.", "The remaining notes are on the crystal's structure and ground state.", "The moments on uranium are the spins alone, without the orbital moment, which opposes the spin and is usually as large or larger. The real moments on uranium, and their order, may be quite different, or they may vanish.", "In our tests on UO₂, CeO₂ and CeF₃, the gap in r²SCAN+U was about 1 to 3 eV too narrow (against the measured gaps in Chen and Kaltsoyannis, J. Phys. Chem. C 126, 11426, 2022; Lukens et al., Chemical Science, 2023; and Itoh et al., Journal of Luminescence, 2009).", "With spin–orbit coupling a gap in r²SCAN+U is usually too narrow, so it needn't be nearer the real one than the gap without.", "r²SCAN+U can choose the wrong magnetic order, or give one to a crystal that really has none."], "structure": {"cell": {"a": 4.338, "c": 22.082}, "sites": [["K", "4e", 0, 0, 0.1935], ["Sr", "2a", 0, 0, 0], ["U", "4e", 0, 0, 0.4026], ["O", "2b", 0, 0, 0.5], ["O", "4e", 0, 0, 0.3125], ["O", "8g", 0, 0.5, 0.0848]], "relaxed_in": "r²SCAN+U (U = 1 eV on uranium)", "starting_structure": "a calculated one from the Alexandria database"}, "values": {"is_altermagnet": false, "largest_spin_moment_within_a_sphere_μB": 0.85}, "ground_state": {"method": "r²SCAN+U", "program": "dft", "energy_above_hull_meV_per_atom": 34, "magnetic_order": "antiferromagnetic"}, "notes_on_the_results": {"notes": ["In the calculated order, spins are opposed in all of the U–U pairs at 4.30 Å and in all at 4.34 Å. The real crystal's pattern can be another.", "It isn't an altermagnet, since a translation takes one spin's atoms to the other's, which makes the two spins' bands the same at every k-point. None of the orders that were searched is one."]}}